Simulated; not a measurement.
{"film": "amorphous In–Ti oxide (In:Ti = 5:1)", "defect": "a proton", "series": "Protons in whole cells of amorphous oxides, from film to film", "method": "Plane-wave PAW DFT in our DFT code, at the one k-point (¼, ¼, ¼) and at the film's own fixed lattice. r²SCAN found the structures, with the middle of a smooth cutoff at 330 eV in the searches and then at 540 eV. HSE06, DD-PBE0 and HISS are single points at those structures, at 510 eV. DD-PBE0 has 1/ε∞ = 0.24 of exact exchange, by the film's calculated ε∞, and HISS is a double range-separated hybrid. An even number of electrons was relaxed without spin, and then tested for a lower magnetic state in r²SCAN, but in the hybrids' single points only where Ti has about a fifth or more of r²SCAN's highest filled level. \"HSE06, relaxed\" has each structure converged again in HSE06. The search alone was at the k-point (½, ½, ½). A site is named by the metals about its O in the perfect film. The proton was relaxed from three starts on every O, and from more on the lower ones, with no anneal of the film. The hydride was relaxed in holes throughout the cell, and again about the lowest. No search was made for single electrons on one or two Ti ions, which r²SCAN may not hold. A minimum or a hop wasn't kept if its atoms that move over 0.5 Å are 20 or more, and form a chain across the cell, and so join their own images. A glass can relax for good when it's disturbed. So at low or limiting minima the defect was undone and the film relaxed, and any gain of over 0.05 eV was added back there, and at each minimum that is nearer to that film than to the first. That test can miss a gain, so a low site may still owe some of its depth to one. It can also find a gain that a form hadn't taken, which puts that form too high. At −1, H was also searched throughout the cell as a hydroxyl beside two electrons that metals trap, mostly by drawing two metals together as the O between them made way, or by making room for a lone pair on any Sn, Sb or Ge. That search was at (¼, ¼, ¼), and passed over any form whose undoing left the glass itself lower. Each such form has its own correction for images. It had no hops, so how fast it arises is unknown. The table's energies are r²SCAN single points at 540 eV on the search's structures. An O's lowest minimum may also be one that the search for hops came upon, and the low sites were searched hardest. The cell's lowest were relaxed again at 540 eV. A formation energy has the Fermi level at the same method's conduction edge, with the atoms at rest, counts O from ½O₂ and H from ½H₂, and has Kumagai and Oba's correction for a charge's images, as the mean over the cell's converged structures at that charge. The level is the Fermi level at which the lowest forms that were found at the two charges tie, wherever they lie in the cell. It's counted from that edge, so one in the gap is negative. Lengths, charges and harmonic wavenumbers are r²SCAN's. A metal counts as bonded to O and to H within 2.65 and 2.45 Å for In and 2.55 and 2.3 Å for Ti. A bond to O is broken or made if it passes that by 0.15 Å on both sides.", "film's_making": "The film is modelled by 6 cubic and periodic cells of 155 atoms, with no surface and no hydrogen of their own. They're fully oxidised (In at +3, Ti at +4), so no cation dopes them, and they have no carriers. A learned potential cooled each from a melt, at 30 K/ps from 1,900 to 700 K, at no pressure. Its cations began mixed at random, and cells so small can't show whether they would separate. 1 more of this film's cells was dropped for beginning to crystallise. r²SCAN relaxed the cells to zero pressure, though a cube keeps a shear stress, mostly of 1 to 2 GPa, and aged them: it put a vacancy (neutral, and +2) or a proton at each O, or a hydride beside each metal atom, relaxed, undid that and relaxed again, and kept forms that were over 0.04 eV lower with no O–O or metal–metal bond. A wider search can still find lower ones. A sputtered or ALD film isn't made so, and its structure may differ.", "known_errors": "The following tests are of the same methods in amorphous In–Ga–Zn oxides, and not in this film. In six cells of different compositions, r²SCAN's search for the proton went on with more starts at every O and about 70% more hops, which lowered the lowest site in one, by 0.06 eV. An anneal by a learned potential, of 32 ps at up to 900 K, then led to a deeper site in two, by 0.12 and 0.18 eV (9 and 15% of the long-range barrier), or in all six, by up to 0.5, if changes that span the cell count. None of those cells was of lowered density. Some of a site's depth in a hybrid may be a gain of the film's that r²SCAN lacks. The remaining tests were of defects at single sites in such films. Forms in five compositions were relaxed again in cells eight times as large, in r²SCAN at the lower cutoff and with no new search. Some bare vacancies then gave their electrons to the band, and fell by 0.4 to 1.5 eV (30% of r²SCAN's gap or more), so the small cell can hold forms that a film wouldn't. They were all three neutral ones whose filled level lay within 0.3 eV of the conduction edge, three of 13 from there to 0.7, and seven of nine at +1 within 0.6, but none of 13 deeper forms. With electrons kept at the defect, 39 levels moved by 0.05 eV (root mean square; 4% of that gap), and 81 formation energies by 0.06, but 20 others, in which more than five atoms move over 0.5 Å, by 0.18 (15%). At the same structures, 16 r²SCAN levels differed in VASP by 0.04 eV, and 40 formation energies by 0.07 (root mean squares; 3 and 5% of the gap). From each method's conduction edge, 29 levels lay on average 0.57 eV higher in r²SCAN than in the RPA with G₀W₀'s edge, and 0.40 higher in HSE06 (19 and 14% of G₀W₀'s gap). DD-PBE0's and HISS's differed from the RPA's by 2 and 5% of it (root mean squares), though their gaps are 17% wider. Those tests were made before the hydroxyl was searched at −1. With about twice the starts its energy stayed within 0.05 eV at 17 of 24 sites, fell at six, by up to 0.3 eV (about 25% of r²SCAN's gap), and rose at one, by 0.4. A site then also starts from the whole cell's other minima, which lowered about one in eight, by a median of 0.3 eV and up to 1.2. Others may be missed by as much. In cells eight times as large, 20 forms with two electrons trapped beside one H were relaxed again too. Five of the nine whose filled level lay over r²SCAN's conduction edge or within 0.3 eV of it gave them to the band, but none of 11 deeper ones. With their electrons kept, their levels moved by 0.05 eV (root mean square; 3% of r²SCAN's gap). With the hydroxyl, 13 r²SCAN levels differed in VASP by 0.02 eV (2% of the gap), and 11 lay on average 0.57 eV over the RPA's, HSE06's 0.36 over, DD-PBE0's 0.04 under and HISS's 0.06 over (19, 12, 1 and 2% of G₀W₀'s gap). The correction for images puts its whole charge at the H, which by a model of two point charges lowers its level by about 0.02 eV.", "lab_check": "Nothing that this method gives for defects in this film has been checked against measurements. Against six measured amorphous oxides with Sn or Mg, HSE06's gaps were on average 31% too narrow, and HISS's and DD-PBE0's 12 and 15% off (root mean squares). What follows is of the same method in oxides of In, Ga and Zn alone. We found no measured thermodynamic level or formation energy of this defect in an amorphous film, so those and their trends with composition are unchecked. r²SCAN and HSE06 make H a shallow donor in crystalline ZnO, In₂O₃ and β-Ga₂O₃, as H or muonium is observed to be, while DD-PBE0 and HISS put its (+1/−1) level 0.3 eV under β-Ga₂O₃'s conduction edge. In dense amorphous InGaZnO₄ each method makes the lowest H⁺ stabler than the lowest H⁻ up to the conduction edge, in all eight cells, and in HSE06 no neutral atom was stable at any of 58 sites, as measured carriers and muons imply. A hydroxyl beside two trapped electrons, which was searched after that check, is stabler than the cell's lowest H⁺ at the edge in one of them in DD-PBE0 and HISS, and in none in r²SCAN or HSE06. With no bar set, H⁻'s filled level there (at the 50 or so sites where it stood out from the valence band) was on average 27% shallower in HSE06 than a measured state that grows with H but may be OH's, and 3 to 6% deeper in HISS and DD-PBE0. Five of hydrogen's harmonic wavenumbers in crystalline ZnO and In₂O₃ were 5.3% from measured ones in r²SCAN (root mean square, with the stretches' anharmonicity taken out), which just misses our bar of 5%. HSE06's gap of amorphous InGaZnO₄ is 21% under measured ones, and DD-PBE0's and HISS's are 8 to 9% over.", "cell": {"name": "cell 2", "atoms": "In50 Ti10 O95", "side_Å": 12.73, "film's_density_g/cm³": 6.37, "defects_per_cm³": "5e+20"}, "table_in_r²SCAN": {"columns": "the O and its metals; and at its lowest minimum, H's distances to that O and to the next in Å, the furthest move of an atom of the film in Å, and the energy. Energies are in eV, over the table's lowest.", "rows": ["60 In4 0.973 2.25 0.7 0.57", "61 In2Ti 0.983 1.88 0.7 0.82", "62 In3Ti 0.998 1.65 1.7 0.39", "63 In4 0.987 1.99 0.7 0.51", "64 In3Ti 0.974 2.02 0.4 0.79", "65 In2Ti 0.975 1.92 0.2 0.44", "66 In4 1.002 1.65 0.6 0.42", "67 In4 1.027 1.53 0.8 0.71", "68 In2Ti 0.974 2.00 0.3 0.69", "70 In4 0.994 1.72 0.4 0.98", "71 In3Ti 1.001 1.69 0.2 1.37", "72 In2Ti 0.995 1.68 0.7 1.03", "74 In2Ti 0.970 2.18 0.3 1.37", "75 In2Ti 0.972 2.41 1.2 1.28", "76 In4 1.013 1.69 0.7 1.45", "78 In2Ti 1.004 1.64 0.4 1.01", "79 In3 0.980 2.00 0.9 0.69", "80 In4 1.047 1.54 1.9 1.17", "81 In3 0.972 1.98 0.3 0.35", "82 In3Ti 1.049 1.41 0.4 0.72", "83 In4 0.998 1.62 0.8 0.99", "84 In3 1.004 1.63 0.3 0.57", "85 In4 1.024 1.54 0.7 0.70", "86 In3 1.033 1.51 0.5 1.30", "87 In4 0.970 2.25 0.7 1.05", "88 In4 0.974 2.13 0.3 0.98", "89 InTi2 1.035 1.58 0.6 1.49", "90 In3Ti 0.984 1.88 0.3 0.91", "91 In3 0.993 1.72 0.7 0.66", "92 In2Ti2 0.989 2.07 0.5 1.21", "93 In2Ti 0.977 2.46 0.4 1.20", "94 In4 0.993 1.74 0.6 1.33", "95 In3Ti 0.973 2.19 0.5 0.67", "96 In4 0.984 2.01 1.1 0.30", "97 In4 0.971 2.23 0.6 0.64", "98 In2Ti 0.982 1.82 0.2 0.88", "99 In3Ti 0.964 2.87 1.5 0.56", "100 In3Ti 1.046 1.44 0.3 1.29", "102 InTi2 1.018 1.62 0.4 1.56", "103 In4 0.985 1.80 0.7 0.84", "104 In2Ti 0.978 1.77 1.1 0.52", "105 In2Ti2 0.970 2.12 1.0 0.97", "106 In4 1.033 1.52 0.4 1.71", "107 In3Ti 1.013 1.50 0.2 1.13", "108 In3 0.968 2.18 0.5 0.68", "109 In3Ti 1.035 1.46 0.7 1.82", "110 In3 0.983 2.07 0.5 1.11", "111 In3 1.053 1.50 0.6 0.67", "112 In3Ti 1.011 1.61 0.4 1.97", "113 In3 0.979 2.13 0.4 1.20", "114 In2Ti 0.988 1.75 0.4 0.71", "115 In4 0.999 1.69 0.7 1.11", "116 In4 0.990 1.81 0.7 1.17", "117 In2Ti2 1.017 1.52 0.8 1.06", "118 In2Ti 0.974 2.23 0.7 0.60", "119 In3 1.012 1.68 0.7 1.13", "120 In4 0.973 2.12 0.4 1.25", "121 In3Ti 0.975 2.00 1.6 0.92", "122 In3 0.973 2.28 0.3 0.62", "123 In2Ti 0.972 2.25 0.9 1.32", "124 In2Ti 0.988 1.87 0.7 0.44", "125 In2Ti 0.996 1.72 0.5 0.89", "126 In3 0.970 2.38 0.2 0.80", "127 In2Ti 0.998 1.75 1.1 1.17", "128 In2Ti 0.970 2.29 0.3 1.25", "129 In2Ti 0.974 2.18 0.8 1.50", "130 In4 0.971 2.05 0.9 0.86", "131 In2Ti 0.996 1.62 0.2 0.64", "132 In4 0.981 1.98 0.7 1.19", "133 In3 0.976 2.05 0.7 0.61", "134 In2Ti 0.974 1.96 0.7 0.60", "135 In3Ti 0.989 1.64 0.5 1.32", "136 In3Ti 1.017 1.56 1.1 1.07", "137 In4 0.990 1.84 0.4 1.03", "138 In3Ti 0.979 1.69 0.4 0.99", "139 In3Ti 1.019 1.48 0.7 0.50", "140 In4 0.973 2.20 0.9 1.29", "141 In4 1.006 1.53 1.1 0.00", "142 In3 0.999 1.73 0.7 0.89", "143 In4 0.992 1.73 0.5 0.99", "144 In3Ti 0.989 1.68 1.0 1.35", "145 In2Ti 0.975 2.33 0.6 1.05", "146 In3 0.979 2.01 0.4 0.45", "147 In3 0.975 2.15 0.4 0.94", "148 In4 0.979 2.04 0.8 1.38", "149 In3Ti 1.008 1.66 0.4 0.96", "150 In4 0.982 1.93 0.5 1.11", "151 In2Ti 0.983 2.17 0.3 1.23", "152 In3 1.014 1.61 0.5 1.11", "153 In3 0.977 2.18 0.7 0.61", "154 In3 0.998 1.56 0.4 0.37"], "mean_eV": 0.95, "standard_deviation_eV": 0.36, "mean_by_metals_eV": {"In3": "0.79 at 20 sites", "In2Ti": "0.95 at 23 sites", "In4": "0.95 at 27 sites", "In3Ti": "1.04 at 18 sites", "In2Ti2": "1.08 at 3 sites", "InTi2": "1.38 at 3 sites"}}, "O_on_which_no_minimum_was_kept": {"In2Ti": 1}, "cell's_gap_eV": {"r²SCAN": 1.69, "HSE06": 2.64, "DD-PBE0": 3.26, "HISS": 3.56, "HSE06, relaxed": 2.69}, "lowest_at_charge_+1": [{"site": "O 141 (In4)", "its_metals_in_the_perfect_film_(and_how_many_O_each_has)": "In at 2.12 Å (6 O), In at 2.22 Å (6 O), In at 2.23 Å (6 O), In at 2.29 Å (5 O)", "hydrogen_is": "a hydroxyl", "hydrogen": [{"nearest_O_Å": 1.005, "next_O_Å": 1.53, "between_those_O_Å": 2.53, "nearest_O's_metals": "In at 2.14 Å (6 O), In at 2.20 Å (6 O), In at 2.29 Å (6 O)", "Bader_charge_e": 0.64}], "H's_wavenumbers_cm⁻¹": [2858, 1129, 1028], "film's_change": {"furthest_move": "In by 1.07 Å", "move_over_0.5_Å": "1 In and 3 O", "bonds_broken": "5 In–O and 1 Ti–O", "bonds_made": "3 In–O and 1 Ti–O"}, "atoms_within_3.5_Å_xyz": "H 0.00 0.00 0.00; O 0.95 0.27 -0.21; O -1.40 -0.53 0.27; Ti -1.27 -1.87 1.58; In -2.17 1.41 1.01; O -0.58 2.64 0.66; In 1.27 0.21 -2.47; In 1.58 2.31 0.00; In 2.64 -0.95 0.51; O -0.07 -1.44 -2.78; In -1.90 -1.78 -1.79; O -0.41 1.69 -2.74; O 2.49 -1.30 -1.64; O -2.81 1.59 -1.02; O -1.56 -3.11 -0.14", "formation_energy_eV": {"r²SCAN": -1.32, "HSE06": -1.31, "DD-PBE0": -1.01, "HISS": -1.1, "HSE06, relaxed": -1.33}}], "lowest_H⁻_at_charge_−1,_from_158_starts": [{"hydrogen_is": "H on metal", "hydrogen": [{"nearest_O_Å": 2.551, "its_metals": "In at 1.86 Å (6 O), In at 2.11 Å (4 O)"}], "H's_wavenumbers_cm⁻¹": [1375, 925, 574], "film's_change": {"furthest_move": "O by 0.57 Å", "move_over_0.5_Å": "1 O"}, "atoms_within_3.5_Å_xyz": "H 0.00 0.00 0.00; In 1.54 -0.70 -0.77; In 0.14 1.33 1.63; O 2.14 0.99 0.98; O -1.88 1.19 1.35; O 1.31 0.85 -2.28; O -0.70 -0.95 -2.60; O 0.63 -2.76 -0.70; O 0.73 -0.22 2.84; O 2.47 -1.83 0.88; Ti -0.34 0.76 -3.13; In -2.55 1.93 -0.51; In -2.90 -0.73 1.46; O -3.30 -0.04 -0.80; O -1.60 1.83 -2.39"}, {"hydrogen_is": "H on metal", "hydrogen": [{"nearest_O_Å": 2.513, "its_metals": "In at 1.82 Å (5 O), In at 2.06 Å (5 O)", "Bader_charge_e": -0.44}], "H's_wavenumbers_cm⁻¹": [1538, 815, 636], "film's_change": {"furthest_move": "O by 0.77 Å", "move_over_0.5_Å": "3 O", "bonds_broken": "3 In–O", "bonds_made": "3 In–O and 1 Ti–O"}}], "methods_agree_on_its_sign": true, "lowest_hydroxyls_beside_two_trapped_electrons_at_charge_−1,_from_253_starts": [{"hydrogen_is": "a hydroxyl", "hydrogen": [{"nearest_O_Å": 0.981, "next_O_Å": 1.76, "between_those_O_Å": 2.67, "nearest_O's_metals": "Ti at 2.23 Å (6 O), In at 2.28 Å (5 O), In at 2.34 Å (7 O)", "Bader_charge_e": 0.6}], "trapped_electrons": {"of_the_highest_filled_level": "In with 3 O has 20% (and gains 0.58 e), In with 5 O has 18% (and gains 0.56 e)", "closest_of_those_metals": "In–In at 2.78 Å, against 3.67 in the perfect film"}, "H's_wavenumbers_cm⁻¹": [3378, 981, 881], "film's_change": {"furthest_move": "O by 1.34 Å", "move_over_0.5_Å": "3 O and 1 In", "bonds_broken": "2 In–O and 1 Ti–O", "bonds_made": "2 In–O and 1 Ti–O"}, "atoms_within_3.5_Å_xyz": "H 0.00 0.00 0.00; O -0.78 0.60 -0.05; O 1.63 -0.41 0.50; In -0.48 1.40 2.07; Ti 2.34 0.68 -0.74; O 1.40 2.22 -1.06; Ti -0.58 2.62 -0.97; In -2.35 0.13 -1.72; O -1.02 1.61 -2.55; O 2.33 -0.44 -2.15; O -0.51 3.22 0.84; O -0.37 -3.02 -1.52; O 0.26 -3.08 1.43; O -1.21 -1.15 -2.99; In 0.82 -1.71 -2.86; In 2.39 -2.36 0.93; O -3.49 -0.14 -0.02", "formation_energy_eV": {"r²SCAN": 0.14, "HSE06": -0.37, "DD-PBE0": -0.64, "HISS": -0.8, "HSE06, relaxed": -0.44}}, {"hydrogen_is": "a hydroxyl", "hydrogen": [{"nearest_O_Å": 0.978, "next_O_Å": 2.06, "between_those_O_Å": 3.01, "nearest_O's_metals": "In at 2.19 Å (6 O), In at 2.23 Å (5 O)", "Bader_charge_e": 0.58}], "trapped_electrons": {"of_the_highest_filled_level": "In with 3 O has 26% (and gains 0.74 e), In with 5 O has 14% (and gains 0.32 e)", "closest_of_those_metals": "In–In at 2.80 Å, against 3.36 in the perfect film"}, "H's_wavenumbers_cm⁻¹": [3511, 981, 812], "film's_change": {"furthest_move": "O by 2.87 Å", "move_over_0.5_Å": "6 O and 4 In", "bonds_broken": "9 In–O", "bonds_made": "4 In–O and 1 Ti–O"}, "atoms_within_3.5_Å_xyz": "H 0.00 0.00 0.00; O 0.87 -0.03 -0.45; O -2.03 0.17 0.32; O 0.03 -0.78 2.41; In 1.63 1.97 -0.02; In -1.93 -1.21 -1.29; In 2.10 -1.36 0.86; O -1.17 0.33 -2.60; O -0.27 3.04 -0.19; O 1.05 2.03 2.05; O -0.26 -2.15 -2.27; In -1.59 2.18 -1.77; In -2.06 -0.26 2.47; O 0.80 -3.16 0.92; In 0.65 -0.54 -3.29; O 3.19 0.80 0.88", "formation_energy_eV": {"r²SCAN": 0.26, "HSE06": -0.22, "DD-PBE0": -0.5, "HISS": -0.77, "HSE06, relaxed": -0.31}}, {"hydrogen_is": "a hydroxyl", "hydrogen": [{"nearest_O_Å": 0.97, "next_O_Å": 2.29, "between_those_O_Å": 2.8, "nearest_O's_metals": "In at 2.24 Å (6 O), In at 2.44 Å (6 O), In at 2.60 Å (6 O)", "Bader_charge_e": 0.58}], "trapped_electrons": {"of_the_highest_filled_level": "In with 4 O has 18% (and gains 0.54 e), In with 4 O has 15% (and gains 0.46 e)", "closest_of_those_metals": "In–In at 2.95 Å, against 3.66 in the perfect film"}, "H's_wavenumbers_cm⁻¹": [3683, 875, 693], "film's_change": {"furthest_move": "O by 1.48 Å", "move_over_0.5_Å": "8 O, 1 Ti and 3 In", "bonds_broken": "7 In–O and 2 Ti–O", "bonds_made": "5 In–O and 1 Ti–O"}, "atoms_within_3.5_Å_xyz": "H 0.00 0.00 0.00; O -0.82 -0.10 -0.51; O 0.23 2.13 0.83; O 1.01 -2.13 -0.16; O -0.22 -0.05 2.59; In -1.66 1.97 -0.68; In 0.22 -1.67 -2.07; In -2.21 -0.43 1.66; Ti -0.38 1.76 2.54; O -2.16 1.73 1.48; In 2.71 0.97 -1.62; In -0.31 -3.31 0.87; O -3.46 -0.22 -0.07; O 2.02 -0.75 -2.76", "formation_energy_eV": {"r²SCAN": 0.38, "HSE06": 0.09, "DD-PBE0": -0.19, "HISS": -0.18, "HSE06, relaxed": 0.05}, "notes": ["Here, in r²SCAN, the highest filled level lies over the conduction edge or within 0.3 eV of it, so in a larger cell the band may take its electrons.", "The film doesn't go back once this form is undone, but in r²SCAN stays 0.06 eV over where it began, which could hide a gain of its own."]}], "that_level_with_the_lower_of_H⁻_and_a_hydroxyl_beside_two_trapped_electrons_eV": {"r²SCAN": 0.73, "DD-PBE0": 0.19, "HISS": 0.15, "HSE06, relaxed": 0.44}, "methods_agree_on_that_one's_sign": true, "notes": ["The defect was undone at 55 minima of charge +1, and the film gained under 0.05 eV at each."], "run_times": ["rough r²SCAN relaxations of a search, in our DFT code, 145 runs (155 to 156 atoms): 60 to 3,419 s each on 4 vCPUs (AMD EPYC, Intel Xeon).", "r²SCAN single points at the search's sites, with the search for lower states, in our DFT code, 4 runs (156 atoms): 120 to 185 s each on one H100.", "r²SCAN relaxation and single point, in our DFT code, 10 runs (155 to 156 atoms): 233 to 572 s each on 8 vCPUs (AMD EPYC, Intel Xeon).", "single points in HSE06, DD-PBE0, HISS, with the search for lower states, in our DFT code, 15 runs (155 to 156 atoms): 41 to 80 s each on one H100.", "HSE06 relaxation and single point, in our DFT code, 8 runs (155 to 156 atoms): 22 to 31 s each on one H100.", "single points in r²SCAN, HSE06, DD-PBE0, HISS, with the search for lower states, in our DFT code (155 atoms): 115 s on one H100.", "single points in HSE06, with the search for lower states, in our DFT code (155 atoms): 35 s on one H100.", "the whole cell's rough r²SCAN force constants, by finite differences, in our DFT code, 12 runs (156 atoms): 118 to 152 s each on one H100.", "r²SCAN saddle search and single point, in our DFT code, 11 runs (156 atoms): 308 to 962 s each on 8 vCPUs (AMD EPYC, Intel Xeon).", "HSE06 saddle search and single point, in our DFT code, 8 runs (156 atoms): 29 to 35 s each on one H100.", "single points in HSE06, DD-PBE0, HISS, with the search for lower states, in our DFT code, 4 runs (156 atoms): 714 to 1,756 s each on 16 vCPUs (AMD EPYC, Intel Xeon).", "HSE06 saddle search and single point, in our DFT code, 3 runs (156 atoms): 985 to 1,134 s each on 16 vCPUs (AMD EPYC).", "the molecule H₂ in each method, in our DFT code (2 atoms): 312 s on 8 vCPUs (Intel Xeon).", "r²SCAN force constants by finite differences, in our DFT code, 6 runs (156 atoms): 154 to 1,151 s each on 8 vCPUs (AMD EPYC, Intel Xeon)."]}